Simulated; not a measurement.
{"formula": "Ta4C2AsP", "space_group": "P-6m2", "property": "plasma frequency and Fermi velocity", "method": {"name": "r²SCAN", "program": "The DFT code and BoltzTraP2 26.3.1", "known_error": "In our tests on 28 metals, its plasma frequencies missed the measured ones by 13% in the median and were mostly too high, most of all in the magnets Fe and FeSn, at 1.7 and 2.6 times the measured."}, "notes": ["BoltzTraP2 interpolated the bands from 176 irreducible k-points. The sums over the Fermi surface are at 300 K, without spin–orbit coupling. The plasma frequency is Drude's, unscreened. All electrons are taken to have one mean free path λ, which isn't calculated. Correlations that make electrons heavier are left out."], "structure": {"cell": {"a": 3.312, "c": 11.646}, "sites": [["Ta", "2g", 0, 0, 0.3525], ["Ta", "2h", "1/3", "2/3", 0.1592], ["C", "2i", "2/3", "1/3", 0.254], ["As", "1a", 0, 0, 0], ["P", "1d", "1/3", "2/3", 0.5]], "relaxed_in": "r²SCAN", "starting_structure": "a calculated one from the Open Quantum Materials Database"}, "values": {"plasma_frequency_eV": 5.51, "rms_fermi_velocity_1e5_m_per_s": 7.36, "resistivity_times_mean_free_path_1e-16_ohm_m2": 12.4, "lowest_plasma_frequency_eV": 5.31, "highest_plasma_frequency_eV": 5.88, "resistivity_times_mean_free_path_along_best_axis_1e-16_ohm_m2": 12.0, "resistivity_times_mean_free_path_along_worst_axis_1e-16_ohm_m2": 12.6}, "ground_state": {"method": "r²SCAN", "program": "dft", "energy_above_hull_meV_per_atom": 14, "magnetic_order": "none"}, "notes_on_the_results": {"notes": ["The plasma frequency is 5.31 eV in the ab plane and 5.88 along c, with a root mean square of 5.51. On their own k-mesh, these sums have 0.30 states per eV and atom at the Fermi level.", "The resistivity times λ is 12.6 × 10⁻¹⁶ Ω m² in the ab plane and 12.0 along c, with a harmonic mean of 12.4."]}, "run_times": {"this_property": ["r²SCAN single point with band energies, 2 runs (8 atoms, 576 k-points): 18 s (bands at 72 k-points) and 21 s (bands at 176 k-points) on 4 vCPUs (AMD EPYC).", "r²SCAN single point with band energies (8 atoms, 576 k-points, bands at 320 k-points): 13 s on 16 vCPUs (AMD EPYC).", "BoltzTraP2, band interpolation and Boltzmann transport, 2 runs (8 atoms, 4 bands): 11 s (72 irreducible k-points) and 11 s (176 irreducible k-points) on 4 vCPUs (AMD EPYC).", "Together these used 7.5 vCPU-minutes."]}}